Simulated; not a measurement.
{"fragment": "CH3C(CH2)NH2", "formula": "C3H7N", "face": "η₂-CuAl(001)", "about": "Part of a network of reactions for the thermal atomic layer deposition of CuAl on itself. The slab was cut from the crystal at rev-vdW-DF2's lattice (a = 12.064, b = 4.085, c = 6.914 Å), and is 11.3 Å thick, with its lowest 70% of atoms held and Al and Cu outermost. That cell is monoclinic, with β = 124.9°. In rev-vdW-DF2 it had the lowest surface energy of 43 endings of 6 low-index faces that aren't polar, each in its smallest cell, at chemical potentials midway between those of the film's equilibria with its two neighbouring solids. In rev-vdW-DF2's tests of this slab with Cl, CO and an adatom, a finer k-mesh than the energies' moved an energy of adsorption by up to 0.02 eV (1.6%), a wider cell (where the site was the same) by 0.01 eV (1.1%), and more held layers by 0.05 eV (3.6%), where the percentages are of those energies' mean size. The film is taken to be this form of the crystal, though it may grow in another, or be amorphous.", "method": "Plane-wave PAW DFT. rev-vdW-DF2 made the structures and vibrations, from starts that learned potentials proposed, and r²SCAN+rVV10, optB88-vdW and RPBE are single points on those structures. optB88-vdW is close kin to rev-vdW-DF2, so their agreement shows little, and RPBE has no dispersion, so it binds large fragments too weakly. A star marks what is adsorbed. Each fragment is alone in its cell on a clean face, where a film that grows is crowded and rough. Energies are electronic, with no zero-point energy unless they say so. The slab is Al60Cu55, with its lowest 80 atoms held, in a cell of 1.23 nm² by 27.5 Å, with a dipole correction. Its k-mesh is 2×2 shifted for structures and 3×3 shifted for energies, which are extrapolated from a Gaussian smearing of 0.2 eV. Each energy had a search for lower electronic states. rev-vdW-DF2's also tested for a magnet, and the other methods have spin only where it found one. Free molecules and solids were relaxed in rev-vdW-DF2 too, in cells and meshes of their own, and each method has one cutoff for them and the slab. Atoms count as bonded within 1.22 times the sum of their covalent radii plus 0.1 Å, and hollows of different stacking aren't told apart. Wavenumbers are with the slab held still, so by the reduced mass the stretch of a bond to one of its atoms is too low, by up to about half where that atom is much the lighter.", "search": "The learned potential PET-MAD relaxed 112 starts, which were made by docking it at random sites. It then tried 64 changes to the lowest. Another learned potential relaxed 144 more starts. DFT relaxed 2 of the proposed structures.", "known_errors": ["Against 9 binding energies of H, O and small molecules on Ru, Rh and Ir, derived from measurements, the mean absolute error was 0.33 eV (29% of the mean size) in rev-vdW-DF2, 0.49 (43%) in r²SCAN+rVV10, 0.33 (29%) in optB88-vdW and 0.29 (25%) in RPBE. In rev-vdW-DF2, all of them were too strong. RPBE's error is mostly that of NH₃ and two alkanes, which it binds too weakly or not at all. In rev-vdW-DF2, 7 differences between them of over 0.2 eV (0.61 on average) were 25% off, and 100% had the right sign. So rev-vdW-DF2 missed our pass mark (0.2 eV and 25%, with differences under 50% off and 85% right in sign). Trends between faces are barely tested. No measured case had a halogen, a precursor or a large ligand, or was on Mo or a compound.", "A random 75 early fragments were searched again, about three times as hard and from another seed. In rev-vdW-DF2 that found a state over 0.1 eV lower (3% of a mean formation energy) in 6 of them, by at most 0.8 eV. The larger ones among them had had about 50 to 65 starts on PET-MAD, where later ones have 112."], "adsorption_energy_eV": {"reaction": "CH3C(CH2)NH2(g) → CH3C(CH2)NH2*", "rev-vdW-DF2": -1.98, "r²SCAN+rVV10": -2.05, "optB88-vdW": -2.11, "RPBE": -1.01, "range": "1.10 eV, 62% of their mean size (0.13 eV without RPBE)", "signs": "agree"}, "formation_energy_eV": {"reaction": "3 CH4(g) + NH3(g) → CH3C(CH2)NH2* + 4 H2(g)", "rev-vdW-DF2": 1.26, "r²SCAN+rVV10": 1.59, "optB88-vdW": 1.11, "RPBE": 2.64, "range": "1.53 eV, 93% of their mean size (0.48 eV without RPBE)", "signs": "agree"}, "desorption": {"about": "Whole, by detailed balance with an ideal gas, assuming that every collision sticks with no barrier, on 15 sites a nm². It may react sooner. The adsorbate's atoms vibrate harmonically on a rigid slab, with imaginary modes and those under 50 cm⁻¹ raised to that, which understates the entropy of what is loosely bound.", "°C": [200, 300, 400], "rev-vdW-DF2_zero_point_change_on_adsorbing_eV": 0.04, "free_energy_of_adsorption_at_10_Pa_eV": {"rev-vdW-DF2": [-0.54, -0.24, 0.05], "r²SCAN+rVV10": [-0.61, -0.32, -0.02], "optB88-vdW": [-0.67, -0.37, -0.07], "RPBE": [0.43, 0.73, 1.02]}, "log10_rate_constant_per_s": {"rev-vdW-DF2": [-1.7, 1.9, 4.4], "r²SCAN+rVV10": [-2.5, 1.2, 3.8], "optB88-vdW": [-3.1, 0.7, 3.4], "RPBE": [8.6, 10.4, 11.6], "range": [11.7, 9.7, 8.2], "range_without_RPBE": [1.4, 1.2, 1.0]}}, "in_rev-vdW-DF2": {"bonded": "C to 1 Al (×2); N to 1 Al", "bonds_to_the_slab_Å": {"C1–Al(s)": [2.04], "C4–Al(s)": [2.07], "N9–Al(s)": [2.04]}, "own_bonds_Å": {"C1–C4": 1.54, "C4–C5": 1.53, "C4–N9": 1.54}, "bader_charge_e": -1.44, "bader_charges_e": {"C1": -0.61, "C4": -0.28, "C5": 0.01, "N9": -1.18}, "work_function_eV": {"clean": 4.09, "with_it": 3.73}, "largest_move_of_a_slab_atom_Å": 0.44, "wavenumbers_cm-1": "125 150 160 216 276 306 335 404 504 568 592 619 765 889 974 1012 1033 1067 1122 1179 1229 1353 1368 1429 1435 1535 2840 2875 2936 2937 2994 3231 3329", "poses_and_their_eV_above_it_on_the_structures_mesh": [["C to 1 Al (×2); N to 1 Al", 0.0], ["C to 1 Al (×2); N to 1 Al", 0.44]], "structure_Å": "C1 0.00 0.00 2.02; H2 -0.28 -0.76 2.78; H3 -0.38 0.96 2.40; C4 1.53 0.13 1.92; C5 2.10 0.86 3.13; H6 1.83 0.35 4.08; H7 3.20 0.94 3.09; H8 1.70 1.88 3.18; N9 2.17 -1.27 1.90; H10 1.74 -1.84 2.65; H11 3.15 -1.15 2.19; Al(s) -1.02 -0.37 0.29; Al(s) 2.05 1.09 0.15; Al(s) 2.24 -2.33 0.16"}, "run_times": ["a search for a fragment's poses with the learned potential PET-MAD (126 atoms): 1,105 s on 16 vCPUs (Intel Xeon).", "relaxations with a learned potential, and not DFT (126 atoms): 38 s on one shared H100.", "rev-vdW-DF2 relaxation of a slab, 3 runs (115 to 126 atoms): 108 to 110 s each on 16 vCPUs (AMD EPYC, Intel Xeon).", "rev-vdW-DF2 single point on a slab, with a search for lower electronic states, 3 runs (115 to 126 atoms): 61 to 696 s each on 16 vCPUs (AMD EPYC, Intel Xeon).", "r²SCAN+rVV10 single point on a slab, with a search for lower electronic states, 2 runs (115 to 126 atoms): 171 to 278 s each on 16 vCPUs (AMD EPYC, Intel Xeon).", "optB88-vdW single point on a slab, with a search for lower electronic states, 2 runs (115 to 126 atoms): 86 to 266 s each on 16 vCPUs (Intel Xeon).", "RPBE single point on a slab, with a search for lower electronic states, 2 runs (115 to 126 atoms): 43 to 75 s each on 16 vCPUs (AMD EPYC).", "rev-vdW-DF2 force constants of an adsorbate by finite differences in the DFT code, 2 runs (126 atoms): 749 to 1,105 s each on 16 vCPUs (AMD EPYC)."]}